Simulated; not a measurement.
{"film": "amorphous Si₃N₄", "guest": "Ta", "charge": "0", "method": "Plane-wave PAW DFT in our DFT code, at Γ, in fixed periodic cells with one added atom of the guest. Many starts were proposed by a learned potential, and r²SCAN found every structure here, with a cutoff of 330 eV, coarse grids and a held total spin. Energies are single points at those structures, with a free spin and the program's search for lower electronic states, in r²SCAN, r²SCAN+rVV10 and PBEsol at 570 eV, and in HSE06 and DD-PBE0 at 510 eV. (The cutoffs are smooth, and the program's warnings quote their upper ends, 10% higher.) Another method may prefer another site, spin or path than r²SCAN's. DD-PBE0 is PBE0 with 1/ε∞ of exact exchange, here 0.24. A full shell with a wide gap was tested for a magnetic state only in r²SCAN. There is no spin–orbit coupling, and no thermal or zero-point term. A cell's highest filled and lowest empty Kohn–Sham levels are given where they lie at the guest, shifted for its images, which can put them outside the gap.", "cells": "The film is modelled by 6 periodic cells, with no surface, which were chosen from 32 for a low energy, a wide gap and few dangling bonds. First learned NEP potentials quenched them from the melt at a median rate of about 20 K/ps and a chosen density, with springs against gas molecules, and the learned PET-MAD-S 1.6 annealed those. r²SCAN, in an earlier build of our DFT code, then aged each by keeping whichever of over 100 local disturbances lowered it, and r²SCAN+rVV10 relaxed it to zero stress. This record uses 4 of them.", "check_against_measurements": "This film and charge haven't been checked. In the method's main check, which it missed, singly charged ions' barriers in SiO₂ and As₂Se₃ were about a quarter too low. Six looser comparisons were from 56% too low to 31% too high, and four disputed or doubtful measurements were missed by factors of 2 to 9.", "known_errors": "Cells' barriers scatter by a median 21% of their mean. A missed chain leaves a barrier too high, and a missed site too low. Searched twice as hard from another seed, 11 barriers under 2.8 eV moved by a mean of 7% (37% at worst). Higher ones are usually too high: 11 moved by a mean of 12% (39% at worst), mostly downwards. The RPA, at r²SCAN's structures, differed from 113 full shells' barriers by a mean of 4%, and VASP's r²SCAN from 14 barriers by 1%. In cells four times as large, 9 barriers at charge +1 moved by a mean of 1.4%, and 3 other saddles weren't found again. Real films have rarer and deeper traps, and other defects, than a few small cells do.", "film_alone": {"atoms_in_a_cell": {"N": 64, "Si": 48}, "density_g_per_cm3": 3.08, "r²SCAN_permittivity_at_Γ_as_a_median_of_three_cells": {"static": 8.44, "optical": 4.11}, "gap_at_Γ_eV": {"r²SCAN": 3.44, "r²SCAN+rVV10": 3.4, "PBEsol": 2.91, "HSE06": 4.31, "DD-PBE0": 4.98}, "flaws_summed_over_these_cells": {"N with 4 bonds": 14, "N with 2 bonds": 8, "Si with 5 bonds": 6}}, "definitions": "A cell's barrier is the highest top on the lowest chain of hops found that takes the guest from its lowest site to a site at least 10 Å away, and counts from the lowest site. The search, in r²SCAN, pulled the guest from the low sites in many directions, ran elastic bands between some of them, converged the saddles that mattered, and relaxed to both sides of each. The other methods were run only at the first site and r²SCAN's one or two highest tops, so they can miss their own highest. It's that atom's own barrier, with no field and no other defect. The charge is the whole cell's, and the barrier has no correction for its images. The film's strain energy is that of its atoms as they stand, with the guest taken away, over the untouched film. Its lasting change compares the last site with the first, each emptied and relaxed. Two of the film's atoms count as bonded up to 0.33 Å over their covalent radii's sum, unless both are Si, Ge, B or P and they share two or more N, O or C neighbours. A bond is listed as broken or made only if their distance also changes by over 0.5 Å, and a metal's contacts with metals, Si or Ge aren't listed.", "this_charge's_mean_energy_over_the_stablest_at_mid-gap_eV": {"r²SCAN": 0.14, "HSE06": 0.34}, "mean_barrier_eV": {"r²SCAN": 5.24, "r²SCAN+rVV10": 5.26, "PBEsol": 4.94, "HSE06": 5.26, "DD-PBE0": 5.26}, "methods_spread_percent_of_r²SCAN's": 6, "methods_agree_on_the_cells'_order": false, "rates": {"about": "log₁₀ of the rate a second of such a move, from each method's mean barrier, with an assumed prefactor of 10¹³ a second, no field, and the film and the charge unchanged. An error of 0.2 eV is 1.5 powers of ten at 400 °C.", "100 °C": {"r²SCAN": -57.8, "r²SCAN+rVV10": -58.0, "PBEsol": -53.7, "HSE06": -58.0, "DD-PBE0": -58.0, "r²SCAN's_slowest_and_fastest_cells": [-72.7, -44.7]}, "400 °C": {"r²SCAN": -26.2, "r²SCAN+rVV10": -26.4, "PBEsol": -24.0, "HSE06": -26.4, "DD-PBE0": -26.4, "r²SCAN's_slowest_and_fastest_cells": [-34.5, -19.0]}}, "by_cell": {"cell 1": {"search": "22 paths that a learned potential proposed, 2518 pulls (1104 of them drawing together atoms of the film that had lost a bond) and 35 bands met 794 sites and 208 converged saddles, in 80,439 force calls, of which the last 14,859 gained little or nothing. It had gone on from a lower site that was found after it first ended.", "barrier_eV": {"r²SCAN": 4.27, "r²SCAN+rVV10": 4.29, "PBEsol": 3.71, "HSE06": 4.27, "DD-PBE0": 4.26}, "r²SCAN": {"lowest_site": {"film's_bonds_changed": {"broken": {"Si–N": 9}, "made": {"Si–N": 6, "Si–Si": 1}}, "neighbours_Å": "N 2.00, N 2.10, N 2.16, N 2.31, N 2.39, Si 2.52", "guest's_Bader_charge_e": 1.99, "cell's_moment_μB": 1.0, "guest's_Hirshfeld_moment_μB": 0.62, "highest_filled_level": {"over_the_film's_valence_edge_eV": 1.88, "share_on_the_guest": 0.51}, "film's_strain_energy_eV": 8.51, "atoms_within_3.6_Å_of_the_guest_xyz": "N 1.61 -0.43 1.10; N -1.56 -1.22 0.70; N 0.49 1.93 -0.86; N -0.72 -0.15 -2.19; N -1.88 1.47 0.09; Si 0.78 -2.31 -0.64; Si -2.73 -0.17 0.04; Si 1.85 1.49 -1.70; Si -1.02 2.73 -0.82; Si 2.89 0.73 0.90; Si 0.51 -0.92 -3.05; N 2.00 0.03 -2.66; Si -1.48 -2.93 0.89; N 0.60 -2.50 -2.34; N 2.46 -2.48 -0.33; Si 2.84 -1.74 1.13; N 3.23 1.37 -0.68"}, "highest_top": {"distance_from_the_lowest_site_Å": 3.8, "film's_bonds_changed_since_then": {"broken": {"Si–N": 12, "Si–Si": 1}, "made": {"Si–N": 14, "Si–Si": 1}}, "neighbours_Å": "N 1.91, N 2.00, N 2.33, Si 2.37, Si 2.64, N 2.80, Si 2.96", "guest's_Bader_charge_e": 1.53, "cell's_moment_μB": 1.0, "guest's_Hirshfeld_moment_μB": 0.71, "highest_filled_level": {"over_the_film's_valence_edge_eV": 0.98, "share_on_the_guest": 0.57}, "lowest_empty_level": {"over_the_film's_valence_edge_eV": 2.18, "share_on_the_guest": 0.43}, "film's_strain_energy_eV": 8.0, "atoms_within_3.6_Å_of_the_guest_xyz": "N 1.45 -0.98 -0.77; N -0.87 1.80 -0.12; N -0.48 0.43 2.24; Si -0.50 -0.04 -2.32; Si -1.62 1.50 1.40; Si 0.79 -0.75 2.40; N 2.25 -0.24 1.65; Si -2.59 -0.81 -1.19; Si 0.88 -2.40 -1.60; Si 2.86 -0.98 0.17; N -0.10 -1.69 -2.78; N 0.75 -2.48 2.09; Si -0.27 3.18 -1.00; N -2.22 0.01 -2.56; N -1.99 -2.35 1.45; N -3.04 0.51 1.59; Si -0.55 -3.24 1.16; N 0.23 -3.55 -0.39"}, "hops": [{"top_eV": 3.61, "neighbours_at_the_top_Å": "N 1.98, N 2.01, N 2.28, N 2.53, Si 2.55, N 2.85", "next_site_eV": 2.17, "neighbours_there_Å": "N 1.96, N 1.99, N 2.27, Si 2.54, N 2.68, N 2.95", "guest_moves_Å": 1.7, "film's_largest_move_Å": 1.9, "lesser_sites_passed": 12}, {"top_eV": 4.23, "neighbours_at_the_top_Å": "N 1.96, N 1.97, N 2.13, N 2.26, N 2.35, Si 2.39, N 2.40", "next_site_eV": 1.75, "neighbours_there_Å": "N 1.99, N 2.13, N 2.29, Si 2.35, N 2.76", "guest_moves_Å": 3.5, "film's_largest_move_Å": 1.7, "lesser_sites_passed": 9}, {"top_eV": 4.27, "neighbours_at_the_top_Å": "N 1.91, N 2.00, N 2.33, Si 2.37, Si 2.64, N 2.80, Si 2.96", "next_site_eV": 2.26, "neighbours_there_Å": "N 1.96, N 2.07, N 2.08, Si 2.42, N 2.63, N 2.78", "guest_moves_Å": 5.1, "film's_largest_move_Å": 0.8, "lesser_sites_passed": 3}, {"top_eV": 4.05, "neighbours_at_the_top_Å": "N 2.10, N 2.18, N 2.32, Si 2.42, N 2.46, N 2.67", "next_site_eV": 1.25, "neighbours_there_Å": "N 1.98, N 2.06, N 2.18, Si 2.34, N 2.41, N 2.67", "guest_moves_Å": 4.4, "film's_largest_move_Å": 1.3, "lesser_sites_passed": 7}, {"top_eV": 3.45, "neighbours_at_the_top_Å": "N 1.96, N 2.01, N 2.11, N 2.28, Si 2.28, N 2.64", "next_site_eV": 1.16, "neighbours_there_Å": "N 1.91, N 1.94, N 2.10, N 2.24, N 2.38, Si 2.46, N 2.50", "guest_moves_Å": 2.3, "film's_largest_move_Å": 1.0, "lesser_sites_passed": 5}, {"top_eV": 3.3, "neighbours_at_the_top_Å": "N 1.90, N 2.03, N 2.06, N 2.25, N 2.88, N 2.92", "next_site_eV": 2.18, "neighbours_there_Å": "N 2.10, N 2.14, N 2.25, Si 2.45, N 2.48, Si 2.73, N 2.89", "guest_moves_Å": 3.9, "film's_largest_move_Å": 1.2, "lesser_sites_passed": 4}], "film's_bonds_changed_at_the_end": {"broken": {"Si–N": 10, "Si–Si": 1}, "made": {"Si–N": 13}}, "lasting_change_in_the_film_eV": -4.55}}, "cell 2": {"search": "14 paths that a learned potential proposed, 315 pulls (119 of them drawing together atoms of the film that had lost a bond) and 17 bands met 196 sites and 47 converged saddles, in 15,000 force calls, of which the last 7,076 gained little or nothing.", "barrier_eV": {"r²SCAN": 5.4, "r²SCAN+rVV10": 5.42, "PBEsol": 4.86, "HSE06": 5.42, "DD-PBE0": 5.41}, "r²SCAN": {"lowest_site": {"film's_bonds_changed": {"broken": {"Si–N": 5}, "made": {"Si–N": 1, "Si–Si": 1}}, "neighbours_Å": "N 2.06, N 2.08, N 2.21, N 2.23, N 2.28", "cell's_moment_μB": 1.0, "guest's_Hirshfeld_moment_μB": 0.65, "highest_filled_level": {"over_the_film's_valence_edge_eV": 1.85, "share_on_the_guest": 0.5}, "lowest_empty_level": {"over_the_film's_valence_edge_eV": 2.95, "share_on_the_guest": 0.38}, "film's_strain_energy_eV": 9.55, "atoms_within_3.6_Å_of_the_guest_xyz": "N -1.67 0.48 1.10; N 1.83 0.89 -0.40; N 1.14 -0.60 1.80; N -0.32 -0.33 -2.18; N -0.02 -2.23 -0.46; Si -1.99 1.52 -0.38; Si -1.13 -1.74 -1.75; N -0.05 2.29 2.20; Si 3.11 -0.24 -0.75; Si 1.83 2.28 -1.38; Si -1.52 1.44 2.50; Si 0.40 -1.84 2.73; Si 2.74 -0.04 1.96; N 2.51 -1.67 -1.57; Si -1.01 -3.24 0.59; Si 0.19 0.73 -3.36; Si 1.65 -2.92 -0.85"}, "highest_top": {"distance_from_the_lowest_site_Å": 5.1, "film's_bonds_changed_since_then": {"broken": {"Si–N": 4, "Si–Si": 1}, "made": {"Si–N": 6, "Si–Si": 1}}, "neighbours_Å": "N 1.94, N 2.00, Si 2.38, N 2.38, Si 2.70", "guest's_Bader_charge_e": 1.68, "cell's_moment_μB": 1.0, "guest's_Hirshfeld_moment_μB": 0.67, "highest_filled_level": {"over_the_film's_valence_edge_eV": 1.57, "share_on_the_guest": 0.44}, "lowest_empty_level": {"over_the_film's_valence_edge_eV": 2.84, "share_on_the_guest": 0.49}, "film's_strain_energy_eV": 10.1, "atoms_within_3.6_Å_of_the_guest_xyz": "N 1.68 -0.63 -0.74; N -1.47 -1.02 0.90; Si -1.61 1.56 -0.79; N 1.03 -0.83 1.98; Si 0.26 1.57 -2.19; Si 2.23 -1.36 0.77; N -1.27 0.79 -2.42; N -0.75 2.81 0.19; Si -0.68 -1.40 2.54; N -0.25 -3.06 -0.64; Si -1.48 -2.76 0.56; Si 2.53 0.03 -2.08; Si -1.41 2.46 1.72; Si -2.80 -0.32 1.76; N -2.43 -1.72 -1.78; N -2.70 1.37 1.74; Si -1.02 -2.69 -2.16"}, "hops": [{"top_eV": 4.12, "neighbours_at_the_top_Å": "N 2.00, N 2.04, N 2.07, N 2.09, N 2.33, Si 2.61", "next_site_eV": 2.36, "neighbours_there_Å": "N 1.97, N 2.06, N 2.25, N 2.32, N 2.34, N 2.40, Si 2.41", "guest_moves_Å": 2.6, "film's_largest_move_Å": 2.4, "lesser_sites_passed": 5}, {"top_eV": 5.28, "neighbours_at_the_top_Å": "N 1.90, N 1.93, N 2.21, N 2.22, N 2.28, Si 2.46, N 2.64", "next_site_eV": 3.5, "neighbours_there_Å": "N 1.86, N 2.01, N 2.07, N 2.21, N 2.38, N 2.63", "guest_moves_Å": 1.5, "film's_largest_move_Å": 1.9, "lesser_sites_passed": 4}, {"top_eV": 4.1, "neighbours_at_the_top_Å": "N 1.91, N 2.00, N 2.22, N 2.49, N 2.59, N 2.76, N 2.86", "next_site_eV": 0.35, "neighbours_there_Å": "N 1.96, N 2.05, N 2.10, Si 2.44, N 2.70, Si 3.12", "guest_moves_Å": 2.1, "film's_largest_move_Å": 1.1, "lesser_sites_passed": 1}, {"top_eV": 5.4, "neighbours_at_the_top_Å": "N 1.94, N 2.00, Si 2.38, N 2.38, Si 2.70", "next_site_eV": 0.04, "neighbours_there_Å": "N 2.10, N 2.17, N 2.26, N 2.28, Si 2.40, Si 2.62, N 2.77, N 2.83", "guest_moves_Å": 2.0, "film's_largest_move_Å": 2.8, "lesser_sites_passed": 2}, {"top_eV": 5.04, "neighbours_at_the_top_Å": "N 1.92, N 2.23, N 2.33, N 2.33, N 2.39, Si 2.47, Si 2.49, Si 2.81", "next_site_eV": 3.66, "neighbours_there_Å": "N 1.98, N 1.98, N 2.17, N 2.29, Si 2.41, Si 2.50, N 2.89", "guest_moves_Å": 3.0, "film's_largest_move_Å": 1.2, "lesser_sites_passed": 1}, {"top_eV": 4.29, "neighbours_at_the_top_Å": "N 1.95, N 2.19, N 2.21, N 2.34, Si 2.46, N 2.64", "next_site_eV": 2.04, "neighbours_there_Å": "N 1.97, N 2.02, N 2.13, Si 2.36, N 2.51, N 2.55, Si 2.72", "guest_moves_Å": 2.2, "film's_largest_move_Å": 1.4, "lesser_sites_passed": 3}], "film's_bonds_changed_at_the_end": {"broken": {"Si–N": 6, "Si–Si": 1}, "made": {"Si–N": 7}}, "lasting_change_in_the_film_eV": -3.45}}, "cell 3": {"search": "12 paths that a learned potential proposed, 571 pulls (200 of them drawing together atoms of the film that had lost a bond) and 15 bands met 246 sites and 64 converged saddles, in 21,049 force calls, of which the last 7,738 gained little or nothing.", "barrier_eV": {"r²SCAN": 4.93, "r²SCAN+rVV10": 4.97, "PBEsol": 4.94, "HSE06": 4.95, "DD-PBE0": 4.96}, "r²SCAN": {"lowest_site": {"film's_bonds_changed": {"broken": {"Si–N": 3}, "made": {"Si–N": 2}}, "neighbours_Å": "N 2.17, N 2.24, N 2.26, N 2.40, N 2.43, Si 2.45, Si 2.53, N 2.62", "guest's_Bader_charge_e": 1.74, "cell's_moment_μB": 1.0, "guest's_Hirshfeld_moment_μB": 0.53, "highest_filled_level": {"over_the_film's_valence_edge_eV": 1.79, "share_on_the_guest": 0.42}, "lowest_empty_level": {"over_the_film's_valence_edge_eV": 2.97, "share_on_the_guest": 0.36}, "film's_strain_energy_eV": 7.05, "atoms_within_3.6_Å_of_the_guest_xyz": "N 1.47 1.12 1.12; N 0.28 -1.09 -1.94; N -1.23 -1.87 -0.26; N 1.48 -1.88 0.13; N 0.50 1.34 -1.96; Si -0.97 1.93 -1.16; Si -2.24 0.71 0.95; Si -0.07 -2.49 0.77; N -0.08 -1.39 2.22; Si -1.22 -1.95 -2.03; Si 1.76 -1.98 -1.58; Si 2.86 1.35 0.08; Si 1.13 -0.02 -3.00; Si 1.71 1.34 2.79"}, "highest_top": {"distance_from_the_lowest_site_Å": 8.0, "film's_bonds_changed_since_then": {"broken": {"Si–N": 5}, "made": {"Si–N": 3, "Si–Si": 1}}, "neighbours_Å": "N 1.97, N 2.04, N 2.05, N 2.07, N 2.80, N 2.95", "cell's_moment_μB": 1.0, "guest's_Hirshfeld_moment_μB": 0.13, "highest_filled_level": {"over_the_film's_valence_edge_eV": 1.36, "share_on_the_guest": 0.14}, "lowest_empty_level": {"over_the_film's_valence_edge_eV": 2.35, "share_on_the_guest": 0.45}, "film's_strain_energy_eV": 13.34, "atoms_within_3.6_Å_of_the_guest_xyz": "N -0.30 1.94 0.13; N -0.52 -1.79 -0.83; N -1.43 -0.72 1.28; N 1.98 0.60 0.07; Si 0.47 -1.11 -2.26; Si 1.42 2.20 -0.07; Si -1.86 -1.98 0.22; N -1.94 1.07 -1.71; N 1.97 -2.17 0.33; Si 2.92 -0.79 -0.02; N 1.00 0.59 2.88; Si 0.54 -3.08 -0.49; Si -0.94 3.05 1.26; Si -2.14 2.57 -0.98"}, "hops": [{"top_eV": 2.46, "neighbours_at_the_top_Å": "N 2.00, N 2.06, N 2.28, N 2.29, N 2.36, Si 2.54, N 2.66", "next_site_eV": 1.09, "neighbours_there_Å": "N 2.11, N 2.25, N 2.27, N 2.42, N 2.43, Si 2.46, Si 2.53, N 2.55, Si 2.63", "guest_moves_Å": 0.2, "film's_largest_move_Å": 1.8, "lesser_sites_passed": 1}, {"top_eV": 2.41, "neighbours_at_the_top_Å": "N 2.08, N 2.12, N 2.28, N 2.29, N 2.35, Si 2.47, N 2.77", "next_site_eV": 0.48, "neighbours_there_Å": "N 1.94, N 2.09, N 2.14, N 2.18, N 2.34, Si 2.51", "guest_moves_Å": 0.6, "film's_largest_move_Å": 1.8, "lesser_sites_passed": 1}, {"top_eV": 3.69, "neighbours_at_the_top_Å": "N 1.88, N 2.04, Si 2.42, N 2.71, N 2.84, Si 2.92", "next_site_eV": 0.54, "neighbours_there_Å": "N 2.03, N 2.12, N 2.18, N 2.27, Si 2.70, N 2.83, N 2.96", "guest_moves_Å": 3.9, "film's_largest_move_Å": 2.7, "lesser_sites_passed": 10}, {"top_eV": 4.83, "neighbours_at_the_top_Å": "N 1.86, N 2.10, N 2.16, N 2.33, Si 2.43, N 2.82", "next_site_eV": 1.41, "neighbours_there_Å": "N 2.06, N 2.14, N 2.15, N 2.28, N 2.29, N 2.37, Si 2.54", "guest_moves_Å": 4.3, "film's_largest_move_Å": 1.3, "lesser_sites_passed": 5}, {"top_eV": 4.41, "top_is": "the highest point of a pull or a band, as no saddle converged", "neighbours_at_the_top_Å": "N 2.02, N 2.04, N 2.12, N 2.23, N 2.40, N 2.62", "next_site_eV": 3.05, "neighbours_there_Å": "N 2.04, N 2.13, N 2.18, N 2.19, N 2.25, N 2.46", "guest_moves_Å": 0.7, "film's_largest_move_Å": 0.6}, {"top_eV": 4.93, "neighbours_at_the_top_Å": "N 1.97, N 2.04, N 2.05, N 2.07, N 2.80, N 2.95", "next_site_eV": 3.46, "neighbours_there_Å": "N 2.03, N 2.07, N 2.16, N 2.25, Si 2.59, N 2.63, N 2.78", "guest_moves_Å": 3.5, "film's_largest_move_Å": 1.2, "lesser_sites_passed": 2}], "film's_bonds_changed_at_the_end": {"broken": {"Si–N": 7}, "made": {"Si–N": 4, "Si–Si": 1}}, "lasting_change_in_the_film_eV": -3.59}}, "cell 4": {"search": "8 paths that a learned potential proposed, 603 pulls (271 of them drawing together atoms of the film that had lost a bond) and 27 bands met 367 sites and 50 converged saddles, in 29,129 force calls, of which the last 7,533 gained little or nothing.", "barrier_eV": {"r²SCAN": 6.34, "r²SCAN+rVV10": 6.37, "PBEsol": 6.24, "HSE06": 6.41, "DD-PBE0": 6.41}, "r²SCAN": {"lowest_site": {"film's_bonds_changed": {"broken": {"Si–N": 6}, "made": {"Si–N": 3}}, "neighbours_Å": "N 2.02, N 2.10, N 2.23, N 2.31, Si 2.50, N 2.58, Si 2.73", "guest's_Bader_charge_e": 2.05, "cell's_moment_μB": 1.0, "film's_strain_energy_eV": 8.72, "atoms_within_3.6_Å_of_the_guest_xyz": "N -1.19 0.97 -1.31; N 1.29 -1.65 0.09; N 1.75 1.28 0.52; N -1.59 0.91 1.41; Si -1.13 -1.96 1.05; N 0.92 -0.29 2.39; Si -1.29 -1.29 -2.03; Si 1.51 1.32 2.18; Si 1.89 -1.59 1.71; Si -2.45 1.88 -0.58; N 2.18 1.27 -2.13; Si 1.96 -2.44 -1.26; Si -0.94 1.31 -2.97; Si 2.58 2.09 -0.68; Si -1.28 2.57 1.85; Si -2.06 -0.06 2.75; N -1.32 -1.62 2.76; N -2.67 -2.37 0.38"}, "highest_top": {"distance_from_the_lowest_site_Å": 0.5, "film's_bonds_changed_since_then": {"broken": {"Si–N": 3}, "made": {"Si–N": 3}}, "neighbours_Å": "N 1.98, N 2.05, N 2.49, Si 2.50, Si 2.58, N 2.70", "guest's_Bader_charge_e": 1.63, "cell's_moment_μB": 1.0, "guest's_Hirshfeld_moment_μB": 0.48, "highest_filled_level": {"over_the_film's_valence_edge_eV": 0.97, "share_on_the_guest": 0.37}, "lowest_empty_level": {"over_the_film's_valence_edge_eV": 2.26, "share_on_the_guest": 0.34}, "film's_strain_energy_eV": 10.14, "atoms_within_3.6_Å_of_the_guest_xyz": "N 1.15 -1.56 0.45; N -0.76 1.56 -1.09; Si -0.49 2.35 0.34; N 1.30 2.00 0.75; Si -1.37 -1.60 1.34; Si -1.56 -0.91 -1.85; N 0.72 0.08 2.60; Si 1.71 -1.25 2.04; Si 1.82 -2.11 -0.99; N 1.66 -1.00 -2.33; N -1.92 1.46 1.85; Si 1.23 1.70 2.48; N 2.11 1.76 -1.89; N -0.84 -2.35 -2.45; N -0.92 -0.17 -3.37; N -2.85 -2.02 0.60; N -1.52 -1.18 3.01; Si 2.43 2.60 -0.45"}, "hops": [{"top_eV": 6.34, "neighbours_at_the_top_Å": "N 1.98, N 2.05, N 2.49, Si 2.50, Si 2.58, N 2.70", "next_site_eV": 3.72, "neighbours_there_Å": "N 2.01, N 2.15, N 2.21, N 2.30, Si 2.38, Si 2.65, N 2.80, Si 3.22", "guest_moves_Å": 2.3, "film's_largest_move_Å": 2.7, "lesser_sites_passed": 9}, {"top_eV": 6.03, "neighbours_at_the_top_Å": "N 1.82, N 2.22, N 2.22, N 2.28, Si 2.45, Si 2.49, N 2.55", "next_site_eV": 1.73, "neighbours_there_Å": "N 1.96, N 2.03, N 2.37, Si 2.46, Si 2.56, N 2.63", "guest_moves_Å": 3.5, "film's_largest_move_Å": 2.3, "lesser_sites_passed": 6}, {"top_eV": 4.32, "neighbours_at_the_top_Å": "N 1.95, N 2.08, N 2.30, N 2.40, Si 2.56, Si 3.40", "next_site_eV": 0.11, "neighbours_there_Å": "N 2.10, N 2.18, N 2.22, N 2.37, Si 2.51, Si 2.56", "guest_moves_Å": 3.9, "film's_largest_move_Å": 1.1, "lesser_sites_passed": 5}, {"top_eV": 2.0, "top_is": "the highest point of a pull or a band, as no saddle converged", "neighbours_at_the_top_Å": "N 2.07, N 2.20, N 2.24, N 2.36, Si 2.50", "next_site_eV": 0.13, "neighbours_there_Å": "N 2.06, N 2.11, N 2.19, N 2.19, Si 2.69, N 2.96", "guest_moves_Å": 0.2, "film's_largest_move_Å": 1.9}, {"top_eV": 6.05, "top_is": "the highest point of a pull or a band, as no saddle converged", "neighbours_at_the_top_Å": "N 2.12, N 2.15, N 2.23, N 2.44", "next_site_eV": 2.84, "neighbours_there_Å": "N 1.99, N 2.08, N 2.12, N 2.18, Si 2.41, N 2.58", "guest_moves_Å": 2.1, "film's_largest_move_Å": 1.2, "lesser_sites_passed": 7}, {"top_eV": 6.14, "top_is": "the highest point of a pull or a band, as no saddle converged", "neighbours_at_the_top_Å": "N 1.96, N 2.00, N 2.27, N 2.53, Si 2.60, N 2.96, N 3.00", "next_site_eV": 4.77, "neighbours_there_Å": "N 2.02, N 2.02, N 2.12, Si 2.62, N 2.65, N 2.78, Si 2.87, N 2.97", "guest_moves_Å": 2.4, "film's_largest_move_Å": 2.2, "lesser_sites_passed": 1}], "film's_bonds_changed_at_the_end": {"broken": {"Si–N": 7}, "made": {"Si–N": 8, "Si–Si": 1}}, "lasting_change_in_the_film_eV": 2.96}}}, "doubts": ["Some of these results are doubtful; see the notes after them."], "notes_on_the_results": {"doubts": ["At the lowest site in cell 1, the guest binds to or undoes a flaw of the cell's own (N with 2 bonds, N with 4 bonds, Si with 5 bonds), which may hold some of the charge, and may be rarer in a real film.", "At the lowest site in cell 2, the guest binds to or undoes a flaw of the cell's own (Si with 5 bonds), which may hold some of the charge, and may be rarer in a real film.", "At the lowest site in cell 3, the guest binds to or undoes a flaw of the cell's own (N with 2 bonds), which may hold some of the charge, and may be rarer in a real film.", "At the lowest site in cell 4, in r²SCAN, r²SCAN+rVV10, PBEsol, HSE06 and DD-PBE0, much of the spin lies in the film, away from the guest.", "At the lowest site in cell 4, the guest binds to or undoes a flaw of the cell's own (N with 2 bonds, N with 4 bonds, Si with 5 bonds), which may hold some of the charge, and may be rarer in a real film.", "In cell 4 the guest leaves the film damaged, so a lower way probably exists, which may be a collective one.", "In the single step over the highest top in cell 4, one of the film's atoms moves 2.8 Å, and the guest only 0.4 Å. That may be what frees the guest, or a lower chain may avoid it."]}, "run_times": ["further relaxations at one charge, in r²SCAN at the searches' cutoff, in our DFT code, 4 runs (113 atoms): 121 to 128 s each on one H100.", "a stretch of the search for hops, in r²SCAN at the searches' cutoff, in our DFT code, 15 runs (113 atoms): 29 to 4,233 s each on one H100.", "searches for saddles and their ends with a learned potential, and not DFT, 10 runs (113 atoms): 560 to 760 s each on one shared H100.", "saddles from proposed paths, in r²SCAN at the searches' cutoff, in our DFT code, 5 runs (113 atoms): 425 to 784 s each on one H100.", "relaxations of the film with the guest taken out, in r²SCAN at the searches' cutoff, in our DFT code, 5 runs (112 atoms): 145 to 320 s each on 4 vCPUs (AMD EPYC, AMD EPYC 9755).", "single points in r²SCAN, with the search for lower states, in our DFT code, 17 runs (112 to 113 atoms): 40 to 1,113 s each on 8 vCPUs (AMD EPYC 9755, Intel Xeon 6975P-C).", "bands that could complete a lower chain, in r²SCAN at the searches' cutoff, in our DFT code, 2 runs (113 atoms): 38 to 119 s each on one H100.", "single points in r²SCAN, then r²SCAN+rVV10, then PBEsol, with the search for lower states, in our DFT code, 11 runs (113 atoms): 134 to 279 s each on 8 vCPUs (AMD EPYC 9755, Intel Xeon 6975P-C).", "single points in HSE06, then DD-PBE0, with the search for lower states, in our DFT code, 11 runs (113 atoms): 22 to 37 s each on one H100."]}